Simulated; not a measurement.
{"film": "amorphous In–Ga–Zn oxide (In:Ga:Zn = 2:1:1)", "defect": "an oxygen vacancy", "method": "Plane-wave PAW DFT in VASP 6.6.1, with the potentials In_d, Ga_d_GW, Zn, O and H, at 450 eV, in a periodic amorphous cell of about 72 metal atoms, made self-consistent at the one k-point (¼, ¼, ¼). Each run begins with a rough one in PBEsol, which in a charged cell gives a BRMIX warning, as it starts from neutral atoms. Every run is a single point at a structure that r²SCAN relaxed in our DFT code, in a cell that a learned potential had quenched. A defect's structure is a minimum from a search about one site. It needn't be the lowest there, nor its charge the stable one. The cell has one defect for about 100 O, and a uniform background cancels any charge. Its O are matched to the perfect film's by the least movement, which also names any vacant site, and a distance from the defect is from the nearest of that site and its H. The O K edge is the absorption of X-rays by one O's 1s electron, in the dipole approximation, as the mean of three polarisations. The cell is made self-consistent, without spin, with a whole 1s electron or half of one taken from that O and from the cell, in the meta-GGA r²SCAN or LAK. With that density held, the empty levels are found at four special k-points. A line's energy is its level, plus the cost in total energy of the whole hole in the same functional, plus one constant for each method, which puts crystalline ZnO's highest peak at 537.6 eV, the median of seven published spectra, which span 1.1 eV. Lines are Gaussians, 1 eV wide at half height, and there are no vibrations or excitations of a second electron. Everything is for 528 to 548 eV. The edge is where the cross-section first reaches 0.25 Mb, the mean energy is weighted by it, and a peak is a maximum that stands out by 3% of the highest. An initial-state shift is the depth of r²SCAN's 1s level with no hole, less the mean in the perfect cell. For that, the levels of the half of the atoms that lie furthest from the defect are aligned with the perfect cell's. The O is the hydroxyl's, or at a vacancy the one within 4 Å whose level the vacancy changes most, up or down. It's compared with the O at the same site of the perfect film. A film's spectrum would be the mean over all its O. In, Ga and Zn count as bonded to O within 2.65, 2.35 and 2.5 Å, and to H within 2.45, 2.2 and 2.25, and H to O within 1.3.", "film's_making": "The film is modelled by 8 cubic, periodic and stoichiometric cells of 171 atoms, with no surface and no hydrogen of their own. A learned potential cooled each from a melt, at 10 K/ps from 1,900 to 700 K, at no pressure. r²SCAN relaxed the cells to zero pressure, though a cube keeps a shear stress of about 1 GPa, and aged them: it put a vacancy (neutral, and +2) or a proton at each O, or a hydride beside each metal atom, relaxed, undid that and relaxed again, and kept any form that was over 0.04 eV lower with no O–O or metal–metal bond. A wider search can still find lower ones. A sputtered or ALD film isn't made so, and its structure may differ.", "known_errors": "At three sites in r²SCAN with a whole hole, a 3×3×3 mesh in place of the four k-points changed the cross-section by 1% on average, and moved the edge and peaks by at most 0.1 eV, though a faint peak can come or go. No larger cell was tried, and no second code has repeated a spectrum.", "lab_check": "Six measured peaks of crystalline β-Ga₂O₃, In₂O₃ and Mg(OH)₂ were compared with our nearest ones. On the scale that we had fixed beforehand, from the highest peaks of ZnO and MgO, r²SCAN's with a whole hole were 1.0 eV off on average, or 30% of the peaks' spacing, which misses our bar of 15%. That matched different peaks of MgO, so after seeing the spectra we set the scale here on ZnO alone. On it the miss is 0.5 eV (15%) with a whole hole in either functional, which is no fresh test. Half a hole does as well on the oxides, but gives no separate first peak in the hydroxide. The heights weren't checked, and we found no measured spectrum of a film like these or of a defect.", "series": "O K edges: oxygen vacancies in amorphous In–Ga–Zn oxide (In:Ga:Zn = 2:1:1)", "cell": {"name": "cell 4, site 79", "atoms_with_no_defect": "In36 Ga18 Zn18 O99", "side_Å": 13.0, "film's_density_g/cm³": 6.1}, "charge": "0", "metals_about_the_vacant_site_in_the_perfect_film": "In2Ga", "atoms_within_4_Å_of_the_defect_or_described_below,_by_their_numbers_in_this_cell,_xyz_in_Å": "the vacant site: 0.00 0.00 0.00; Ga 42: 0.68 -0.66 -1.32; In 12: -0.28 -1.41 1.22; O 142: -0.12 0.77 -2.16; In 29: -0.99 2.10 1.11; Zn 61: 2.57 0.44 0.86; O 99: 2.54 -0.25 -1.02; O 146: 1.13 1.97 1.56; O 90: -0.53 0.29 2.84; O 95: -2.32 -1.78 0.26; Zn 56: -2.73 -0.03 -1.09; O 127: -2.68 1.33 0.35; O 156: 1.95 -1.40 1.85; O 98: 0.98 -2.13 -2.43; Ga 52: 0.88 1.43 3.30; In 26: -1.07 2.85 -2.13; O 81: -2.23 -1.44 -2.62; O 155: -0.58 3.68 -0.25; Zn 54: -2.27 -2.90 -1.25; O 129: -2.67 1.53 -2.46; O 114: 3.25 2.25 -0.05", "about_this_form": ["In r²SCAN this form's highest filled level lies 0.3 to 0.7 eV under the conduction edge. "], "O": "atom 127", "is": "the most changed O within 4 Å", "neighbours_(and_how_many_O_each_metal_has)": "Zn at 1.98 Å (5 O), In at 2.02 Å (5 O), In at 2.15 Å (6 O)", "from_the_defect_Å": 3.02, "in_the_perfect_film": "Zn at 1.94 Å (4 O), In at 2.05 Å (6 O), In at 2.11 Å (6 O)", "moved_from_there_Å": 0.09, "initial-state_shift_in_r²SCAN_eV": -0.3, "of_which_the_change_from_the_perfect_film_eV": 0.3, "absorption_in_the_perfect_film": {"cross-section_in_Mb_at_every_0.5_eV_from_528_eV": {"r²SCAN, whole hole": "0.00 0.00 0.00 0.00 0.02 0.08 0.25 0.55 0.70 0.72 0.76 0.85 0.80 0.64 0.55 0.49 0.45 0.44 0.51 0.59 0.57 0.51 0.50 0.53 0.58 0.57 0.57 0.62 0.64 0.63 0.58 0.49 0.50 0.50 0.46 0.43 0.41 0.39 0.35 0.32 0.32", "r²SCAN, half a hole": "0.00 0.00 0.00 0.02 0.06 0.13 0.30 0.48 0.62 0.73 0.90 1.05 0.93 0.79 0.70 0.58 0.51 0.53 0.60 0.63 0.60 0.58 0.58 0.63 0.65 0.63 0.67 0.72 0.73 0.77 0.72 0.65 0.63 0.60 0.55 0.52 0.49 0.44 0.41 0.40 0.37", "LAK, whole hole": "0.00 0.00 0.00 0.01 0.03 0.10 0.29 0.58 0.70 0.72 0.77 0.87 0.79 0.61 0.51 0.46 0.44 0.43 0.50 0.56 0.53 0.47 0.46 0.50 0.55 0.54 0.54 0.59 0.62 0.63 0.58 0.50 0.51 0.50 0.47 0.44 0.41 0.37 0.33 0.30 0.30"}, "peaks_in_eV_(and_Mb)": {"r²SCAN, whole hole": "533.6 (0.86), 537.6 (0.59), 541.9 (0.64), 544.2 (0.51)", "r²SCAN, half a hole": "533.5 (1.05), 537.4 (0.63), 542.5 (0.77)", "LAK, whole hole": "533.6 (0.88), 537.5 (0.56), 542.5 (0.63)"}, "edge_eV": {"r²SCAN, whole hole": 531.0, "r²SCAN, half a hole": 530.89, "LAK, whole hole": 530.93}, "mean_energy_eV": {"r²SCAN, whole hole": 538.73, "r²SCAN, half a hole": 538.87, "LAK, whole hole": 538.67}}, "absorption_with_the_defect": {"cross-section_in_Mb_at_every_0.5_eV_from_528_eV": {"r²SCAN, whole hole": "0.00 0.00 0.00 0.01 0.07 0.24 0.47 0.64 0.66 0.65 0.69 0.71 0.63 0.53 0.51 0.51 0.50 0.48 0.51 0.59 0.59 0.50 0.44 0.46 0.53 0.61 0.65 0.66 0.63 0.61 0.60 0.52 0.50 0.48 0.43 0.41 0.40 0.40 0.38 0.34 0.31", "r²SCAN, half a hole": "0.00 0.00 0.00 0.03 0.12 0.31 0.50 0.58 0.65 0.80 0.95 0.92 0.71 0.62 0.61 0.59 0.54 0.53 0.60 0.67 0.65 0.56 0.50 0.54 0.61 0.66 0.72 0.75 0.76 0.80 0.74 0.65 0.61 0.56 0.52 0.47 0.48 0.48 0.42 0.38 0.36", "LAK, whole hole": "0.00 0.00 0.00 0.01 0.09 0.27 0.50 0.68 0.67 0.65 0.68 0.68 0.62 0.53 0.50 0.49 0.48 0.46 0.50 0.57 0.55 0.45 0.40 0.42 0.51 0.59 0.62 0.63 0.61 0.61 0.61 0.54 0.50 0.48 0.43 0.41 0.39 0.38 0.35 0.31 0.29"}, "peaks_in_eV_(and_Mb)": {"r²SCAN, whole hole": "533.4 (0.71), 537.8 (0.61), 541.3 (0.66)", "r²SCAN, half a hole": "533.2 (0.98), 537.6 (0.68), 542.5 (0.80)", "LAK, whole hole": "531.6 (0.69), 533.3 (0.69), 537.6 (0.57), 541.3 (0.63)"}, "edge_eV": {"r²SCAN, whole hole": 530.51, "r²SCAN, half a hole": 530.36, "LAK, whole hole": 530.45}, "mean_energy_eV": {"r²SCAN, whole hole": 538.68, "r²SCAN, half a hole": 538.73, "LAK, whole hole": 538.6}}, "change_from_the_perfect_film_eV": {"edge": {"r²SCAN, whole hole": -0.49, "r²SCAN, half a hole": -0.53, "LAK, whole hole": -0.48}, "mean energy": {"r²SCAN, whole hole": -0.05, "r²SCAN, half a hole": -0.14, "LAK, whole hole": -0.07}}, "run_times": ["r²SCAN ground state, with core levels and field gradients, in VASP, 2 runs (170 to 171 atoms): 695 to 772 s each on 16 vCPUs (AMD EPYC).", "r²SCAN single point with a core hole, and its absorption at that density, in VASP, 2 runs (170 to 171 atoms): 1,757 to 2,197 s each on 16 vCPUs (Intel Xeon).", "r²SCAN single point with half a core hole, and its absorption at that density, in VASP, 2 runs (170 to 171 atoms): 2,307 to 2,472 s each on 16 vCPUs (AMD EPYC).", "LAK single point with a core hole, and its absorption at that density, in VASP, 2 runs (170 to 171 atoms): 1,817 to 2,314 s each on 16 vCPUs (Intel Xeon).", "LAK ground state, with core levels and field gradients, in VASP, 2 runs (170 to 171 atoms): 632 to 1,186 s each on 16 vCPUs (AMD EPYC)."]}